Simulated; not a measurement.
{"molecule": "TiCl(OMe)3", "what": "How chlorotrimethoxotitanium ionises, takes up an electron and breaks into ions, in the gas", "formula": "C3H9ClO3Ti", "ligands": {"OMe": "methoxo"}, "about": "Each species is calculated as one molecule in vacuum, in its lowest form found. Molecules are chosen to fill series, and some have never been made.", "series": ["The ions of MCl(OMe)3, in the gas", "The ions of Ti(OMe)3X, in the gas", "The ions of TiClX3, in the gas", "The ions of TiCl₄₋ₙ(OMe)ₙ, in the gas", "The ions of TiCl(OMe)ₙ, in the gas", "Ions by the loss of Cl from MCl(OMe)3, in the gas", "Ions by the loss of X from Ti(OMe)3X, in the gas", "Ions by the loss of Cl from TiClX3, in the gas", "Ions by the loss of Cl from TiCl₄₋ₙ(OMe)ₙ, in the gas", "Ions by the loss of Cl from TiCl(OMe)ₙ, in the gas", "Ions by the loss of OMe from MCl(OMe)3, in the gas", "Ions by the loss of OMe from Ti(OMe)3X, in the gas", "Ions by the loss of X from TiClX3, in the gas", "Ions by the loss of OMe from TiCl₄₋ₙ(OMe)ₙ, in the gas", "Ions by the loss of OMe from TiCl(OMe)ₙ, in the gas"], "method": {"program": "PySCF 2.15.1, with density fitting. Our own code converges most of its orbitals, by direct minimisation, moves the atoms, and does some of its sums in a faster order.", "structures": "Relaxed in ωB97X-D3(BJ) and def2-TZVP (def2-SVP on C and H past 12 atoms), with core potentials beyond Kr, and with diffuse s and p functions for an anion. Differences of its forces gave the harmonic vibrations. Hirshfeld's charges and spins rest on spherical, spin-restricted Hartree–Fock atoms in their ground configurations, with fractional fillings.", "search": "A neutral's shapes, conformers and spins were searched with the learned potential OrbMol-v2, and then with DFT. Each ion was relaxed in its likely spins, first in def2-SVP, from the neutral's structure, from forms that the potential proposed and, with up to 8 atoms, from stretched and bent ones. It's the lowest form that any start reached, even if its bonds changed. Other isomers weren't searched for, and may lie lower.", "energies": "Differences of single points on those structures, with all electrons and scalar relativity (X2C), in x2c-TZVPPall with diffuse s, p and d functions (on H, x2c-TZVPall with a diffuse s). Each electronic state is the lowest found in ωB97X-D3(BJ), and the other methods start from it. Open shells are unrestricted, and so is a singlet where that was found to lower it. The main method is ωB97M-V, whose VV10 term is added after convergence, and B2GP-PLYP is a double hybrid. Each species has the spin that is lowest in ωB97M-V, unless all three other functionals put another lower. PBE0, and r²SCAN more so, tend to spread a hole or an extra electron too widely, which makes such ions too stable. An anion counts only if it holds its electron, in ωB97M-V and at its own structure, since the energy of one that doesn't depends on the basis.", "shared_terms": "Every method's value includes the same spin–orbit shift, from two-component X2C with Boettger's screening, in a split-valence basis, with 30% exact and 70% non-collinear Slater exchange, whose spin part is scaled where a transition metal's spin would otherwise change. In tests that scaling itself lowered a state by up to 0.14 eV (2% of an ionisation energy), and which states had it isn't recorded. The shift can also miss much of a degenerate level's lowering, which matters most in small radicals of heavy metals. Adiabatic values and thresholds are for 0 K, with the same unscaled zero-point energies. Vertical ones have none. An affinity is positive where the anion lies below the neutral.", "neutrals_whose_search_was_refined_in_PBE0-D3(BJ)_in_dft": ["TiCl(OMe)3", "Ti(OMe)3", "TiCl(OMe)2", "OCH3"]}, "checks_against_measurements": ["On 24 measured vertical ionisation energies of transition metals' compounds (d⁰ and d¹⁰ halides and oxides, metallocenes and two carbonyls), ωB97M-V is off by a mean of 0.22 eV (2.3%), which passes the limit of 5% that was set beforehand, as do its trends. It had no case like this one, so this counts as unchecked.", "On 23 measured adiabatic ionisation energies of transition metals' compounds (small oxides, carbonyls, Cp compounds and three monofluorides), ωB97M-V is off by a mean of 0.22 eV (2.9%), which passes the limit of 5% that was set beforehand, as do its trends. It had no case like this one, so this counts as unchecked.", "On 36 measured adiabatic electron affinities of transition metals' compounds (mostly oxides and carbonyls, with only two halides), ωB97M-V is off by a mean of 0.20 eV (9.8%), which passes the limit of 12% that was set beforehand, as do its trends. It had no case like this one, so this counts as unchecked.", "On 14 measured vertical detachment energies (two thirds of them of metal halides' closed-shell anions), ωB97M-V is off by a mean of 0.13 eV (2.7%), but that is too few to judge. It gave no value for 1 more. Its mean signed error is -2.0%, and its largest is 0.22 eV. Its differences between related molecules are 17% off, and 5 of the 5 that are clearly not zero have the right sign. The other methods' mean errors are PBE0-D3(BJ) 11.1% on 14, r²SCAN-D4 15.0% on 14, B2GP-PLYP-D3(BJ) 5.4% on 14, CCSD(T) 1.2% on 14.", "On 16 measured thresholds of dissociative ionisation (of halomethanes, three hydrides and three carbonyls), ωB97M-V is off by a mean of 0.25 eV (2.1%), which passes the limit of 3% that was set beforehand, as do its trends. It had no case like this one, so this counts as unchecked.", "Vertical affinities and the other thresholds have no check of their own."], "check_of_the_search": "120 of these molecules, of up to 25 atoms, were drawn at random and calculated again from other starts, with twice the search. Of 63 main-group ones, 59 kept their ionisation energies and adiabatic affinity within 0.05 eV (about 0.5% of an ionisation energy), and in 1 a value changed by over 0.2 eV or only one search found the ion. Of 57 with a transition metal, 54 kept their ionisation energies and adiabatic affinity within 0.05 eV (about 0.5% of an ionisation energy), and in none a value changed by over 0.2 eV or only one search found the ion.", "check_in_a_second_code": "Psi4 1.11 repeated ωB97M-V's single points for 56 small molecules drawn at random, from its own first guess and with no search for the electronic state. Of 99 adiabatic ionisation energies and affinities, 88 agree within 0.02 eV (about 0.2% of an ionisation energy, or 1% of an affinity), and 9 differ by over 0.1 eV. In 8 of those Psi4's total energies are the higher, as they would be if it stopped in a higher state. The median difference is 0.3 meV. ", "doubts": ["For 53 smaller compounds of Ti(IV), ωB97M-V's adiabatic affinities were a median 0.24 eV (14%) above CCSD(T)'s, its covalent bond energies 0.31 eV (8%) below, and its thresholds of attachment 0.37 eV (15%) below. The double hybrid's medians were within about 0.1 eV.", "Some of these results are doubtful; see the notes after them."], "ionisation": {"vertical_ionisation_energy": {"eV": {"ωB97M-V": 10.34, "PBE0-D3(BJ)": 9.85, "r²SCAN-D4": 9.46, "B2GP-PLYP-D3(BJ)": 10.38}, "agreement": "They agree on its sign, and span 0.92 eV (9% of ωB97M-V's).", "of_which_eV": {"spin–orbit": -0.01}}, "adiabatic_ionisation_energy": {"eV": {"ωB97M-V": 9.38, "PBE0-D3(BJ)": 9.22, "r²SCAN-D4": 9.11, "B2GP-PLYP-D3(BJ)": 9.37}, "agreement": "They agree on its sign, and span 0.27 eV (3% of ωB97M-V's).", "of_which_eV": {"zero-point": -0.07, "spin–orbit": 0.0}}, "the_ion's_relaxation_from_the_neutral's_structure_in_ωB97M-V_eV": -0.9, "the_orbital_that_is_emptied_in_ωB97M-V": {"percent_on": {"O 2p": 46, "Cl 3p": 40, "H 1s": 8, "C 2p": 4}, "rms_radius_Å": 2.2, "without_that_electron_it_is_a": "doublet"}}, "attachment": {"adiabatic_electron_affinity": {"eV": {"ωB97M-V": 1.11, "PBE0-D3(BJ)": 0.9, "r²SCAN-D4": 0.56, "B2GP-PLYP-D3(BJ)": 0.73}, "agreement": "They agree on its sign, and span 0.55 eV (50% of ωB97M-V's).", "of_which_eV": {"zero-point": 0.1, "spin–orbit": 0.0}}, "anion's_vertical_detachment_energy": {"eV": {"ωB97M-V": 1.91, "PBE0-D3(BJ)": 1.67, "r²SCAN-D4": 1.21, "B2GP-PLYP-D3(BJ)": 1.48}, "agreement": "They agree on its sign, and span 0.70 eV (37% of ωB97M-V's).", "of_which_eV": {"spin–orbit": 0.0}}, "the_extra_electron's_orbital_in_the_relaxed_anion_in_ωB97M-V": {"percent_on": {"Ti 3d": 79, "O 2p": 5, "Cl 3p": 5, "beyond the free atoms' filled and partly filled shells": 9}, "rms_radius_Å": 1.2, "without_that_electron_it_is_a": "singlet"}, "notes": ["At the neutral's structure, TiCl(OMe)3⁻ isn't bound in these calculations, so no vertical affinity is given.", "With its dipole of 4.0 D in ωB97M-V, the neutral may hold an electron very weakly at its own structure, farther out than these bases reach."]}, "breaking": {"a_threshold_is": "The least energy that an electron has to bring, for two parts at rest in their lowest forms. An ion can appear later than that, since no barrier or rate of breaking is calculated, and attachment happens only at the molecule's resonances, which aren't calculated either. A negative threshold means that the step gives out energy. To break a bond into neutrals or an ion pair, an electron usually has to excite the molecule first, which can take several eV more than the energy given. Only the breaks that are listed were calculated, and another, such as one within a ligand or the loss of H2 or HX, may need less.", "breaks": [{"parts": [{"species": "Ti(OMe)3", "name": "trimethoxotitanium", "spins": {"Ti(OMe)3": "doublet", "Ti(OMe)3⁺": "singlet", "Ti(OMe)3⁻": "singlet"}, "in_ωB97M-V_eV": {"adiabatic ionisation energy": 6.77, "adiabatic electron affinity": 0.06}}, {"species": "Cl", "name": "chlorine atom", "spins": {"Cl": "doublet", "Cl⁺": "triplet", "Cl⁻": "singlet"}, "in_ωB97M-V_eV": {"adiabatic ionisation energy": 12.99, "adiabatic electron affinity": 3.59}}], "thresholds": [{"bond dissociation energy at 0 K": "TiCl(OMe)3 → Ti(OMe)3 + Cl", "eV": {"ωB97M-V": 4.16, "PBE0-D3(BJ)": 4.25, "r²SCAN-D4": 4.56, "B2GP-PLYP-D3(BJ)": 4.41}, "agreement": "They agree on its sign, and span 0.40 eV (10% of ωB97M-V's).", "of_which_eV": {"zero-point": -0.08, "spin–orbit": -0.04}}, {"dissociative ionisation": "e⁻ + TiCl(OMe)3 → Ti(OMe)3⁺ + Cl + 2 e⁻", "eV": {"ωB97M-V": 10.92, "PBE0-D3(BJ)": 10.88, "r²SCAN-D4": 10.96, "B2GP-PLYP-D3(BJ)": 10.84}, "agreement": "They agree on its sign, and span 0.12 eV (1% of ωB97M-V's).", "of_which_eV": {"zero-point": -0.03, "spin–orbit": -0.04}, "dissociation_energy_of_TiCl(OMe)3⁺_into_these_in_ωB97M-V_eV": 1.55}, {"dissociative ionisation": "e⁻ + TiCl(OMe)3 → Ti(OMe)3 + Cl⁺ + 2 e⁻", "eV": {"ωB97M-V": 17.14, "PBE0-D3(BJ)": 17.23, "r²SCAN-D4": 17.59, "B2GP-PLYP-D3(BJ)": 17.3}, "agreement": "They agree on its sign, and span 0.45 eV (3% of ωB97M-V's).", "of_which_eV": {"zero-point": -0.08, "spin–orbit": -0.01}, "dissociation_energy_of_TiCl(OMe)3⁺_into_these_in_ωB97M-V_eV": 7.77}, {"dissociative attachment": "e⁻ + TiCl(OMe)3 → Ti(OMe)3⁻ + Cl", "eV": {"ωB97M-V": 4.1, "PBE0-D3(BJ)": 4.35, "r²SCAN-D4": 4.61, "B2GP-PLYP-D3(BJ)": 4.45}, "agreement": "They agree on its sign, and span 0.51 eV (12% of ωB97M-V's).", "of_which_eV": {"zero-point": -0.16, "spin–orbit": -0.04}, "dissociation_energy_of_TiCl(OMe)3⁻_into_these_in_ωB97M-V_eV": 5.21}, {"dissociative attachment": "e⁻ + TiCl(OMe)3 → Ti(OMe)3 + Cl⁻", "eV": {"ωB97M-V": 0.57, "PBE0-D3(BJ)": 0.73, "r²SCAN-D4": 0.99, "B2GP-PLYP-D3(BJ)": 0.9}, "agreement": "They agree on its sign, and span 0.42 eV (74% of ωB97M-V's).", "of_which_eV": {"zero-point": -0.08, "spin–orbit": 0.0}, "dissociation_energy_of_TiCl(OMe)3⁻_into_these_in_ωB97M-V_eV": 1.68}, {"ion pair": "e⁻ + TiCl(OMe)3 → Ti(OMe)3⁺ + Cl⁻ + e⁻", "eV": {"ωB97M-V": 7.34, "PBE0-D3(BJ)": 7.36, "r²SCAN-D4": 7.39, "B2GP-PLYP-D3(BJ)": 7.33}, "agreement": "They agree on its sign, and span 0.06 eV (1% of ωB97M-V's).", "of_which_eV": {"zero-point": -0.03, "spin–orbit": 0.0}}]}, {"parts": [{"species": "TiCl(OMe)2", "name": "chlorodimethoxotitanium", "spins": {"TiCl(OMe)2": "doublet", "TiCl(OMe)2⁺": "singlet", "TiCl(OMe)2⁻": "triplet"}, "in_ωB97M-V_eV": {"adiabatic ionisation energy": 7.52, "adiabatic electron affinity": 0.62}}, {"species": "OCH3", "name": "methoxy radical", "spins": {"OCH3": "doublet", "OCH3⁺": "singlet", "OCH3⁻": "singlet"}, "in_ωB97M-V_eV": {"adiabatic ionisation energy, to OCH3⁺ (rearranged)": 7.17, "adiabatic electron affinity": 1.46}, "notes": ["OCH3⁺ has 1 stretched or broken C–H bond (1.89 Å) and 1 new O–H contact at a bonding distance (0.98 Å).", "In the search's def2-SVP, the lowest form with the neutral's bonds is a triplet 3.5 eV higher, which may not be a minimum."]}], "thresholds": [{"bond dissociation energy at 0 K": "TiCl(OMe)3 → TiCl(OMe)2 + OCH3", "eV": {"ωB97M-V": 3.8, "PBE0-D3(BJ)": 3.83, "r²SCAN-D4": 4.09, "B2GP-PLYP-D3(BJ)": 4.16}, "agreement": "They agree on its sign, and span 0.36 eV (9% of ωB97M-V's).", "of_which_eV": {"zero-point": -0.16, "spin–orbit": 0.0}}, {"dissociative ionisation": "e⁻ + TiCl(OMe)3 → TiCl(OMe)2⁺ + OCH3 + 2 e⁻", "eV": {"ωB97M-V": 11.32, "PBE0-D3(BJ)": 11.18, "r²SCAN-D4": 11.18, "B2GP-PLYP-D3(BJ)": 11.31}, "agreement": "They agree on its sign, and span 0.14 eV (1% of ωB97M-V's).", "of_which_eV": {"zero-point": -0.13, "spin–orbit": 0.0}, "dissociation_energy_of_TiCl(OMe)3⁺_into_these_in_ωB97M-V_eV": 1.95}, {"dissociative ionisation": "e⁻ + TiCl(OMe)3 → TiCl(OMe)2 + OCH3⁺ (rearranged) + 2 e⁻", "eV": {"ωB97M-V": 10.98, "PBE0-D3(BJ)": 11.19, "r²SCAN-D4": 11.53, "B2GP-PLYP-D3(BJ)": 11.33}, "agreement": "They agree on its sign, and span 0.55 eV (5% of ωB97M-V's).", "of_which_eV": {"zero-point": -0.05, "spin–orbit": 0.0}, "dissociation_energy_of_TiCl(OMe)3⁺_into_these_in_ωB97M-V_eV": 1.6}, {"dissociative attachment": "e⁻ + TiCl(OMe)3 → TiCl(OMe)2⁻ + OCH3", "eV": {"ωB97M-V": 3.18, "PBE0-D3(BJ)": 3.25, "r²SCAN-D4": 3.64, "B2GP-PLYP-D3(BJ)": 3.7}, "agreement": "They agree on its sign, and span 0.52 eV (16% of ωB97M-V's).", "of_which_eV": {"zero-point": -0.25, "spin–orbit": 0.0}, "dissociation_energy_of_TiCl(OMe)3⁻_into_these_in_ωB97M-V_eV": 4.3}, {"dissociative attachment": "e⁻ + TiCl(OMe)3 → TiCl(OMe)2 + OCH3⁻", "eV": {"ωB97M-V": 2.34, "PBE0-D3(BJ)": 2.45, "r²SCAN-D4": 2.7, "B2GP-PLYP-D3(BJ)": 2.66}, "agreement": "They agree on its sign, and span 0.36 eV (15% of ωB97M-V's).", "of_which_eV": {"zero-point": -0.19, "spin–orbit": 0.0}, "dissociation_energy_of_TiCl(OMe)3⁻_into_these_in_ωB97M-V_eV": 3.45}, {"ion pair": "e⁻ + TiCl(OMe)3 → TiCl(OMe)2⁺ + OCH3⁻ + e⁻", "eV": {"ωB97M-V": 9.86, "PBE0-D3(BJ)": 9.81, "r²SCAN-D4": 9.8, "B2GP-PLYP-D3(BJ)": 9.81}, "agreement": "They agree on its sign, and span 0.06 eV (1% of ωB97M-V's).", "of_which_eV": {"zero-point": -0.16, "spin–orbit": 0.0}}]}], "notes": ["In ωB97M-V the lowest dissociative ionisation here is e⁻ + TiCl(OMe)3 → Ti(OMe)3⁺ + Cl + 2 e⁻, at 10.92 eV. It's the lowest in the other methods too.", "In ωB97M-V the lowest dissociative attachment here is e⁻ + TiCl(OMe)3 → Ti(OMe)3 + Cl⁻, at 0.57 eV. It's the lowest in the other methods too."]}, "structures": [{"species": "TiCl(OMe)3", "spin": "singlet", "in_ωB97X-D3(BJ)": {"parts": [{"part": "Ti", "count": 1, "Hirshfeld_charge_e": 0.6}, {"part": "Cl", "count": 1, "distances_Å": {"Ti–Cl": 2.241}, "Hirshfeld_charge_e": -0.24}, {"part": "OMe", "count": 3, "distances_Å": {"Ti–O": 1.771}, "Hirshfeld_charge_e": -0.12}], "angles_degrees": {"Cl–Ti–O": [110], "O–Ti–O": [109]}, "zero_point_energy_eV": 3.472, "atoms_Å": "Ti 0.000 0.000 0.000; Cl 1.487 1.447 -0.847; C -2.662 0.091 -1.400; O -1.318 -0.251 -1.156; H -2.719 0.799 -2.243; H -3.115 0.559 -0.509; H -3.234 -0.815 -1.659; C 0.901 -2.863 -0.178; O 0.785 -1.554 0.326; H 1.912 -3.015 -0.590; H 0.160 -3.044 -0.975; H 0.737 -3.590 0.635; C -0.622 0.430 2.907; O -0.670 0.632 1.514; H -0.114 1.281 3.388; H -0.074 -0.497 3.149; H -1.646 0.355 3.307"}}, {"species": "TiCl(OMe)3⁺", "spin": "doublet", "⟨S²⟩_in_ωB97M-V": 0.76, "starts_relaxed": {"by the learned potential": 32, "by DFT": 3}, "in_ωB97X-D3(BJ)": {"parts": [{"part": "Ti", "count": 1, "Hirshfeld_charge_e": 0.68, "Hirshfeld_spin": -0.01}, {"part": "Cl", "count": 1, "distances_Å": {"Ti–Cl": 2.178}, "Hirshfeld_charge_e": -0.11, "Hirshfeld_spin": 0.0}, {"part": "OMe", "count": 2, "distances_Å": {"Ti–O": 1.715}, "Hirshfeld_charge_e": 0.03, "Hirshfeld_spin": 0.03}, {"part": "OMe", "count": 1, "distances_Å": {"Ti–O": 2.05}, "Hirshfeld_charge_e": 0.38, "Hirshfeld_spin": 0.96}], "angles_degrees": {"Cl–Ti–O": [104, 113], "O–Ti–O": [105, 106, 115]}, "zero_point_energy_eV": 3.397, "atoms_Å": "Ti 0.000 0.000 0.000; Cl 1.408 1.334 -0.991; C -2.834 -0.068 -1.296; O -1.596 0.124 -0.617; H -2.782 0.435 -2.271; H -3.634 0.377 -0.686; H -3.015 -1.144 -1.428; C 0.881 -2.991 0.008; O 0.589 -1.603 0.152; H 1.730 -3.102 -0.682; H -0.004 -3.511 -0.385; H 1.147 -3.392 0.997; C 0.476 1.837 2.490; O -0.101 0.743 1.907; H 1.231 1.414 3.208; H -0.257 2.311 3.176; H 0.964 2.523 1.783"}}, {"species": "TiCl(OMe)3⁻", "spin": "doublet", "⟨S²⟩_in_ωB97M-V": 0.75, "starts_relaxed": {"by the learned potential": 32, "by DFT": 3}, "in_ωB97X-D3(BJ)": {"parts": [{"part": "Ti", "count": 1, "Hirshfeld_charge_e": 0.45, "Hirshfeld_spin": 0.9}, {"part": "Cl", "count": 1, "distances_Å": {"Ti–Cl": 2.38}, "Hirshfeld_charge_e": -0.39, "Hirshfeld_spin": 0.04}, {"part": "OMe", "count": 1, "distances_Å": {"Ti–O": 1.907}, "Hirshfeld_charge_e": -0.38, "Hirshfeld_spin": 0.04}, {"part": "OMe", "count": 2, "distances_Å": {"Ti–O": 1.881}, "Hirshfeld_charge_e": -0.33, "Hirshfeld_spin": 0.01}], "angles_degrees": {"Cl–Ti–O": [105, 108, 109], "O–Ti–O": [107, 108, 120]}, "zero_point_energy_eV": 3.375, "atoms_Å": "Ti 0.000 0.000 0.000; Cl 1.789 1.036 -1.180; C -1.644 0.800 -2.387; O -1.517 0.203 -1.137; H -0.687 1.216 -2.761; H -2.381 1.633 -2.365; H -2.008 0.074 -3.147; C 0.447 -2.766 -0.903; O 0.357 -1.842 0.136; H -0.379 -2.651 -1.636; H 0.399 -3.804 -0.512; H 1.401 -2.669 -1.463; C -0.711 2.336 1.638; O -0.317 1.002 1.561; H 0.094 3.026 1.310; H -0.975 2.609 2.681; H -1.601 2.544 1.008"}}], "notes_on_the_results": {"doubts": ["The singlet of TiCl(OMe)2⁻ lies too close to its triplet to be sure of its spin.", "The methods disagree on the spin of TiCl(OMe)2⁻: in CCSD(T) the singlet, at the neutral's structure, is 0.08 eV below the relaxed triplet that is given, in electronic energy."]}, "run_times": ["ωB97X-D3(BJ) relaxations of a neutral species, with its vibrations, and its single points in four functionals and with spin–orbit coupling, and its ions at that structure, its Hartree–Fock orbitals and its dipole in small fields, in PySCF, 3 runs (12 to 17 atoms): 1,173 to 1,551 s each on 8 vCPUs (AMD EPYC).", "search over the ions' shapes, conformers and spins, with the learned potential OrbMol-v2, 4 runs (5 to 17 atoms): 34 to 79 s each on 4 vCPUs (AMD EPYC, Intel Xeon).", "ωB97X-D3(BJ) relaxations of a cation, with its vibrations, and its single points in four functionals and with spin–orbit coupling, in PySCF, 3 runs (12 to 17 atoms): 727 to 1,564 s each on 8 vCPUs (AMD EPYC, Intel Xeon).", "ωB97X-D3(BJ) relaxations of an anion, with its vibrations, and its single points in four functionals and with spin–orbit coupling, in PySCF, 3 runs (12 to 17 atoms): 924 to 2,152 s each on 8 vCPUs (AMD EPYC, Intel Xeon).", "ωB97X-D3(BJ) relaxations of a neutral species, with its vibrations, and its single points in four functionals and with spin–orbit coupling, and its ions at that structure, its Hartree–Fock orbitals and its dipole in small fields, in PySCF, 2 runs (1 to 5 atoms): 20 to 64 s each on 4 vCPUs (AMD EPYC).", "ωB97X-D3(BJ) relaxations of a cation, with its vibrations, and its single points in four functionals and with spin–orbit coupling, in PySCF, 2 runs (1 to 5 atoms): 14 to 71 s each on 4 vCPUs (AMD EPYC).", "ωB97X-D3(BJ) relaxations of an anion, with its vibrations, and its single points in four functionals and with spin–orbit coupling, in PySCF, 2 runs (1 to 5 atoms): 13 to 70 s each on 4 vCPUs (AMD EPYC)."]}